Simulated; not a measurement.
{"formula": "SrIBr2", "space_group": "C2/m", "property": "refractive index and optical absorption", "method": {"name": "r²SCAN+rVV10 by independent particles, moved to HSE06's gap, without excitons, local fields, phonons or spin–orbit coupling", "program": "dft", "known_error": "In our tests on 54 crystals with direct gaps over 1.2 eV, it missed the refractive index measured below the gap by 3% on average, while Abbe numbers were about a quarter too high, and absorption near the edge was often only half the measured."}, "notes": ["Local fields, which are strong in a molecule or a molecular ion, would lower the index most along its bonds, and can halve the birefringence. If p, d or f levels of I form a band edge, spin–orbit coupling mixes them, which can brighten a weak or forbidden transition, though not one that parity forbids, and can shrink the spread between polarisations.", "The onsets share the error of HSE06's gap. In our tests on 150 semiconductors to which it gave 1 to 4 eV, HSE06 missed the measured gap by 0.3 eV on average, and was up to about 1 eV too narrow in ionic ones.", "Coordinates of k are in the reciprocal axes of the conventional cell.", "The remaining notes are on the crystal's structure and ground state.", "The gap of a halide in r²SCAN+rVV10 is typically 25 to 35% too narrow, by our tests.", "With spin–orbit coupling a gap in r²SCAN+rVV10 is usually too narrow, so it needn't be nearer the real one than the gap without."], "caution": "Some of these results are doubtful; see the notes after them.", "values": {"refractive_index_at_long_wavelengths": 1.86, "electronic_permittivity": 3.45, "refractive_index_at_589_nm": 1.94, "refractive_index_at_589_nm_by_polarisation": {"along b": 1.72, "at 20° from a": 1.73, "at 41° from c": 2.32}, "birefringence_at_long_wavelengths": 0.453, "birefringence_at_589_nm": 0.597, "abbe_number": null, "onset_of_direct_absorption_at_1_per_μm_eV": 3.16, "onset_above_band_gap_eV": 0.42, "onset_of_direct_absorption_at_10_per_μm_eV": 3.41, "direct_absorption_at_589_nm_per_μm": 0, "efficiency_of_an_ideal_solar_cell_0.5_μm_thick_by_direct_absorption_percent": 2.9}, "structure": {"cell": {"a": 19.137, "b": 4.605, "c": 8.017, "beta": 110.35}, "sites": [["Sr", "4i", 0.2242, 0, 0.2211], ["I", "4i", 0.039, 0, 0.1778], ["Br", "4i", 0.1781, 0, 0.5606], ["Br", "4i", 0.3398, 0, 0.0367]], "relaxed_in": "r²SCAN+rVV10", "starting_structure": "a calculated one from the Alexandria database"}, "ground_state": {"method": "r²SCAN+rVV10", "program": "dft", "energy_above_hull_meV_per_atom": 71, "magnetic_order": "none"}, "notes_on_the_results": {"notes": ["Every transition is moved up by 0.74 eV, which makes the least direct gap 2.73 eV, as in HSE06. That is also its band gap.", "The transition across r²SCAN+rVV10's least direct gap, at the zone-boundary point k = (0, 0, 0.5), is forbidden or nearly so: its Kane energy 2|p|²/m is under 0.01 eV. The first transition at that point whose mean Kane energy is 1 eV or more lies 1.07 eV higher.", "Direct absorption that is under 1 per μm, but can still matter in a thick piece, begins at the least direct gap of 2.73 eV.", "Some polarisation reaches 1 per μm at 3.14 eV, and at 6.17 eV all of them do, a spread of 3.03 eV. The first polarisation lies at 45° from c and the last along b, 90° apart. In between, the strongest absorption falls back to 1.2 per μm, at 5.90 eV.", "Up to 10 eV, the mean ε₂, smoothed by 0.1 eV, has 5 peaks, of which the lowest in energy and the most prominent are 1.0 at 3.4 eV, 4.5 at 4.2 eV, 3.7 at 7.0 eV and 4.7 at 8.1 eV.", "The mean index rises by 0.0794 from 656 to 486 nm, for an Abbe number of 11.9, which doesn't count, since the crystal absorbs at or near those wavelengths.", "Sunlight (AM1.5G) offers 3.7 mA/cm² above the band gap of 2.73 eV, of which a film 500 nm thick on a mirror, with no reflection at its front, absorbs 1.3. With only the radiative loss of a perfect absorber with that gap, a film's efficiency would be 2.9%.", "Spin–orbit coupling, which is left out, narrows the least direct gap by 0.13 eV, and may move the onsets by as much.", "The remaining notes are on the crystal's structure and ground state.", "The crystal's relaxation began in space group P-1 with 8 atoms in the primitive cell, and ended within 0.03 Å of the higher symmetry of space group C2/m."]}, "run_times": {"this_property": ["HSE06 single point with band energies (8 atoms, 40 k-points, bands at 4 k-points): 11 s on 16 vCPUs (AMD EPYC).", "r²SCAN+rVV10 single point with independent-particle optics (8 atoms, 54 k-points, 107 bands, k·p interpolation between the k-points): 89 s on 4 vCPUs (Intel Xeon).", "r²SCAN+rVV10 single point with independent-particle optics (8 atoms, 54 k-points, 1 k-point for the optics, 29 empty bands): 42 s on 4 vCPUs (Intel Xeon).", "Together these used 12 vCPU-minutes."]}}